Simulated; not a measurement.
{"material": "amorphous SiO₂/largely crystalline HfO₂ with an oxide layer of Ga", "family": "dipole layers between amorphous silica and largely crystalline hafnia", "design": {"dopant": "Ga", "codopant": null, "share": 50}, "added_cations_1e14_per_cm2": {"Ga": 7.26}, "method": "Learned potentials made this structure. NEP89 quenched the two films, and PET-MAD relaxed them, and then, with every mass set to 25 u, melted the middle of the stack at 5000 K, held it at 3200 K for 4.5 ps, cooled it to 1400 K in 9 ps and then to 100 K, and relaxed it. r²SCAN at 500 eV (PAW, Γ point, dipole correction) then relaxed it for up to 12 steps, towards 0.12 eV/Å. Atoms tagged 0 stayed where the potentials put them, and those tagged 2 moved as one body. The undoped stacks' and crystalline oxides' values were calculated beforehand in the DFT code, with the same PAW files. A threshold shift is the vacuum step of a blank, which is the same stack with a layer of HfO₂, less this stack's.", "check_against_measurements": "This method missed its check: for six elements, differences between mean shifts were 0.32 V off, where 0.25 was allowed and predicting no change gives 0.44. That supports a large change's direction, and not its size. The other quantities are unchecked. No measured shift was compared for Ga.", "limits": "There is no silicon channel, gate metal or fixed charge, and the layer was put at the interface by hand. The potentials have no explicit long-range electrostatics. PET-MAD's energies favour large dipoles more than r²SCAN's do, so it probably exaggerates differences between layers. The slab's free faces can set its gap. The melt's height is fixed by an assumed volume for each oxide, which the added thickness mostly repeats.", "note": "This is one small glass. Its step scatters from glass to glass by 0.6 to 1.2 V, depending on the layer, so only the mean of many is a prediction. A state's shares are as the DFT code divides it among the atoms, and another division would give other shares.", "zero_of_the_shifts": "The blank only adds HfO₂ to HfO₂, which should shift nothing, yet its vacuum step lies 0.26 ± 0.05 V from that of the stack with no layer, for an unknown cause. So the zero of these shifts is unsure by about that much, and those from the blank were mostly more negative than the measured ones.", "threshold_shift_of_all_cells_V": {"mean": 0.137, "standard_error": 0.067, "cells": 128, "mean_from_the_stack_with_no_layer": 0.402}, "r2SCAN": {"vacuum_step_hafnia_less_silica_eV": -0.758, "slab_gap_eV": 3.581, "highest_filled_state_shares": {"O": 0.94, "Si": 0.0, "Hf": 0.06, "Ga": 0.0}, "lowest_empty_state_shares": {"O": 0.57, "Si": 0.07, "Hf": 0.05, "Ga": 0.31}, "threshold_shift_V": -0.762, "largest_force_left_eV_per_angstrom": 0.052, "dopants": {"Ga": {"effective_coordination_number": 4.22, "oxygen_bond_angstrom": 1.881, "share_of_its_oxygens_on_Si": 0.48, "share_of_its_oxygens_on_Hf": 0.4}}, "Si_O_Si_bridges": 43, "oxygens_on_one_Si": 10, "O_O_bonds": 0}, "structure_from_the_learned_potentials": {"cell_angstrom": [10.5, 10.5, 29.0], "elements": "O Si O Si O O O Si O O Si Si O O Si Si O Si O Si O O O O O O Si O O Si Si O Si O O O O O O O O O Si O Si Si Si Si O O O O O O O O Si Si O O O O Si Si O O Si O O O O Si O O Hf O Hf O O O O O O O Hf Hf O Hf O O O O O O O O O O O Hf O Hf O O O Hf Hf O Hf O Hf O O O O Hf O O O O O Hf Hf Hf O Hf O Hf O O O O O Hf Hf O Hf Hf Hf O Hf O Hf O O O Ga Ga O O O O O O Ga O O Ga Ga Ga Ga O Ga O", "tags": "10011010111001110001011000111001110010000001100101111000100010110011111012112111111111122212211122222221211122212221212122211111222121122221112211111111111111111111", "positions_angstrom": [[7.528, 9.92, 10.934], [8.084, 5.656, 6.795], [2.458, 1.23, 7.991], [1.72, 2.146, 11.223], [4.064, 6.096, 10.121], [4.621, 7.228, 5.7], [2.526, 3.005, 10.076], [8.967, 0.831, 7.379], [4.937, 4.133, 11.664], [5.712, 8.245, 10.733], [3.839, 0.566, 12.885], [7.81, 8.662, 6.996], [7.625, 8.585, 8.629], [8.444, 6.88, 10.66], [3.993, 5.458, 11.581], [6.62, 9.193, 9.771], [8.011, 5.58, 8.423], [2.859, 3.557, 5.962], [8.404, 7.239, 6.468], [8.7, 6.676, 12.229], [5.014, 1.647, 7.438], [9.241, 3.557, 13.442], [0.658, 3.177, 11.857], [6.356, 9.006, 6.364], [0.539, 3.223, 8.159], [4.599, 8.04, 8.163], [5.718, 2.674, 11.41], [9.222, 4.39, 10.542], [6.356, 8.658, 13.392], [5.016, 5.669, 6.114], [3.93, 6.607, 8.59], [8.85, 8.182, 12.842], [1.245, 7.385, 9.514], [2.665, 5.228, 12.43], [9.648, 1.973, 6.43], [4.716, 5.544, 7.692], [1.111, 0.999, 10.304], [10.43, 6.488, 9.147], [6.643, 5.344, 6.03], [5.637, 10.237, 8.953], [2.336, 6.854, 8.347], [2.965, 3.714, 7.573], [6.07, 1.26, 8.585], [7.153, 2.82, 12.074], [5.24, 8.381, 12.286], [10.417, 3.417, 6.641], [4.815, 8.59, 6.634], [8.684, 0.432, 14.814], [9.85, 0.458, 8.674], [10.041, 9.733, 11.156], [10.099, 5.747, 12.434], [2.505, 1.35, 12.372], [1.573, 7.283, 11.096], [3.967, 4.629, 5.367], [7.546, 1.38, 7.937], [0.984, 8.976, 9.239], [8.71, 9.645, 12.009], [3.644, 0.997, 6.849], [3.87, 9.921, 6.419], [9.304, 4.615, 6.41], [5.011, 1.455, 12.216], [1.226, 3.705, 5.658], [9.064, 5.773, 9.632], [9.848, 4.081, 12.041], [8.76, 9.914, 6.591], [3.258, 1.998, 5.602], [0.238, 10.264, 9.803], [4.767, 6.703, 12.555], [5.865, 2.273, 9.844], [1.642, 2.581, 16.193], [8.327, 9.501, 15.585], [2.073, 2.758, 8.526], [7.497, 5.889, 12.851], [3.274, 9.139, 21.811], [8.45, 3.712, 18.356], [1.287, 5.31, 19.317], [1.522, 8.025, 22.097], [1.562, 7.709, 20.0], [1.483, 0.005, 19.648], [8.514, 3.756, 16.255], [6.377, 4.264, 14.656], [4.929, 2.474, 16.32], [5.098, 5.292, 19.666], [3.336, 4.895, 17.916], [3.145, 0.96, 19.569], [3.224, 6.454, 19.393], [4.993, 10.423, 19.746], [10.273, 0.112, 23.2], [8.521, 4.209, 23.626], [5.02, 4.209, 23.633], [4.05, 9.491, 12.401], [8.524, 1.404, 23.575], [1.525, 9.463, 23.623], [5.077, 7.785, 19.974], [10.01, 7.492, 17.588], [0.428, 4.814, 16.617], [10.272, 9.139, 21.81], [8.521, 9.461, 23.625], [5.022, 6.652, 23.576], [3.274, 5.359, 23.202], [10.269, 1.362, 21.615], [3.274, 0.108, 23.202], [1.519, 6.653, 23.568], [8.469, 2.482, 19.98], [1.518, 1.405, 23.572], [10.298, 1.033, 19.425], [10.372, 6.741, 19.479], [8.574, 7.86, 19.863], [6.773, 0.11, 23.202], [3.275, 3.889, 21.811], [8.521, 2.774, 22.1], [3.262, 2.426, 18.163], [6.768, 3.89, 21.812], [3.274, 1.362, 21.62], [5.023, 9.46, 23.629], [1.628, 3.735, 18.11], [6.767, 6.613, 21.62], [7.336, 1.45, 14.922], [6.77, 9.141, 21.81], [1.485, 2.552, 19.908], [10.272, 6.612, 21.615], [8.521, 8.025, 22.099], [6.771, 5.358, 23.204], [3.243, 1.4, 16.229], [3.56, 7.673, 17.92], [8.592, 9.116, 18.02], [6.742, 7.891, 17.965], [4.974, 8.979, 18.264], [1.525, 4.211, 23.625], [3.274, 6.612, 21.618], [5.026, 1.403, 23.578], [5.088, 2.544, 19.963], [8.524, 6.65, 23.569], [4.971, 3.767, 18.33], [6.79, 6.485, 19.435], [10.273, 3.887, 21.81], [5.022, 8.022, 22.101], [1.524, 2.774, 22.098], [10.273, 5.359, 23.199], [9.901, 1.299, 15.323], [6.722, 1.047, 19.597], [8.667, 5.36, 19.418], [5.021, 2.772, 22.102], [6.771, 1.364, 21.618], [6.819, 2.462, 18.06], [8.722, 0.19, 13.214], [7.389, 5.329, 15.972], [7.538, 8.008, 14.737], [8.381, 10.428, 19.643], [8.695, 6.583, 15.371], [10.008, 10.404, 17.795], [6.602, 10.437, 17.584], [6.713, 5.029, 17.734], [10.199, 2.691, 18.019], [6.413, 1.446, 16.513], [3.602, 10.464, 17.557], [1.051, 7.023, 14.487], [1.393, 6.526, 12.792], [10.277, 2.995, 15.979], [0.008, 6.501, 15.913], [7.52, 3.073, 13.818], [3.762, 0.59, 14.486], [5.935, 5.825, 13.766], [6.193, 6.783, 15.317]]}, "structure_after_r2SCAN": {"cell_angstrom": [10.5, 10.5, 29.0], "elements": "O Si O Si O O O Si O O Si Si O O Si Si O Si O Si O O O O O O Si O O Si Si O Si O O O O O O O O O Si O Si Si Si Si O O O O O O O O Si Si O O O O Si Si O O Si O O O O Si O O Hf O Hf O O O O O O O Hf Hf O Hf O O O O O O O O O O O Hf O Hf O O O Hf Hf O Hf O Hf O O O O Hf O O O O O Hf Hf Hf O Hf O Hf O O O O O Hf Hf O Hf Hf Hf O Hf O Hf O O O Ga Ga O O O O O O Ga O O Ga Ga Ga Ga O Ga O", "tags": "10011010111001110001011000111001110010000001100101111000100010110011111012112111111111122212211122222221211122212221212122211111222121122221112211111111111111111111", "positions_angstrom": [[7.498, 9.968, 10.896], [8.084, 5.656, 6.795], [2.458, 1.23, 7.991], [1.698, 2.172, 11.224], [4.069, 6.09, 10.105], [4.621, 7.228, 5.7], [2.521, 2.996, 10.067], [8.967, 0.831, 7.379], [4.894, 4.138, 11.638], [5.703, 8.239, 10.692], [3.848, 0.595, 12.804], [7.81, 8.662, 6.996], [7.625, 8.585, 8.629], [8.455, 6.953, 10.63], [3.964, 5.467, 11.565], [6.615, 9.197, 9.756], [8.011, 5.58, 8.423], [2.859, 3.557, 5.962], [8.404, 7.239, 6.468], [8.679, 6.735, 12.203], [5.014, 1.647, 7.438], [9.252, 3.653, 13.399], [0.657, 3.24, 11.818], [6.356, 9.006, 6.364], [0.539, 3.223, 8.159], [4.599, 8.04, 8.163], [5.716, 2.712, 11.362], [9.205, 4.439, 10.526], [6.282, 8.766, 13.314], [5.016, 5.669, 6.114], [3.93, 6.607, 8.59], [8.769, 8.25, 12.822], [1.246, 7.391, 9.491], [2.635, 5.246, 12.41], [9.648, 1.973, 6.43], [4.716, 5.544, 7.692], [1.078, 0.998, 10.344], [10.43, 6.488, 9.147], [6.643, 5.344, 6.03], [5.637, 10.237, 8.953], [2.336, 6.854, 8.347], [2.965, 3.714, 7.573], [6.07, 1.26, 8.585], [7.141, 2.89, 12.031], [5.178, 8.433, 12.219], [10.417, 3.417, 6.641], [4.815, 8.59, 6.634], [8.714, 0.592, 14.672], [9.85, 0.458, 8.674], [10.015, 9.666, 11.103], [10.094, 5.83, 12.396], [2.503, 1.418, 12.382], [1.627, 7.305, 11.05], [3.967, 4.629, 5.367], [7.546, 1.38, 7.937], [0.984, 8.976, 9.239], [8.685, 9.692, 11.953], [3.644, 0.997, 6.849], [3.87, 9.921, 6.419], [9.304, 4.615, 6.41], [5.012, 1.452, 12.096], [1.226, 3.705, 5.658], [9.05, 5.817, 9.629], [9.863, 4.162, 12.006], [8.76, 9.914, 6.591], [3.258, 1.998, 5.602], [0.236, 10.26, 9.798], [4.701, 6.764, 12.515], [5.876, 2.32, 9.796], [1.685, 2.809, 15.931], [8.35, 9.671, 15.455], [2.073, 2.758, 8.526], [7.45, 5.928, 12.743], [3.342, 9.408, 21.576], [8.526, 3.933, 18.137], [1.342, 5.565, 19.048], [1.59, 8.294, 21.862], [1.633, 7.958, 19.759], [1.552, 0.268, 19.451], [8.545, 3.914, 16.027], [6.352, 4.412, 14.58], [4.954, 2.66, 16.082], [5.15, 5.539, 19.428], [3.39, 5.134, 17.676], [3.212, 1.219, 19.348], [3.28, 6.7, 19.148], [5.056, 10.667, 19.545], [10.341, 0.381, 22.964], [8.589, 4.479, 23.391], [5.088, 4.478, 23.398], [3.971, 9.526, 12.277], [8.592, 1.673, 23.34], [1.593, 9.733, 23.388], [5.139, 8.033, 19.741], [10.064, 7.73, 17.371], [0.428, 5.02, 16.411], [10.34, 9.409, 21.575], [8.589, 9.731, 23.39], [5.09, 6.921, 23.341], [3.342, 5.628, 22.967], [10.337, 1.631, 21.38], [3.342, 0.378, 22.967], [1.587, 6.923, 23.333], [8.524, 2.741, 19.753], [1.586, 1.674, 23.337], [10.36, 1.273, 19.208], [10.441, 6.984, 19.26], [8.64, 8.111, 19.637], [6.841, 0.379, 22.967], [3.343, 4.159, 21.576], [8.589, 3.043, 21.865], [3.303, 2.667, 17.916], [6.836, 4.16, 21.577], [3.342, 1.632, 21.385], [5.091, 9.73, 23.394], [1.677, 3.976, 17.862], [6.835, 6.882, 21.385], [7.361, 1.589, 14.765], [6.838, 9.41, 21.575], [1.55, 2.818, 19.673], [10.34, 6.881, 21.38], [8.589, 8.294, 21.864], [6.839, 5.628, 22.969], [3.273, 1.598, 16.031], [3.642, 7.9, 17.67], [8.64, 9.363, 17.824], [6.808, 8.109, 17.74], [5.037, 9.214, 18.055], [1.593, 4.481, 23.39], [3.342, 6.882, 21.383], [5.094, 1.672, 23.343], [5.138, 2.795, 19.723], [8.592, 6.92, 23.334], [5.02, 4.013, 18.1], [6.858, 6.721, 19.213], [10.341, 4.157, 21.575], [5.09, 8.292, 21.866], [1.592, 3.043, 21.863], [10.341, 5.629, 22.964], [9.936, 1.46, 15.147], [6.771, 1.289, 19.384], [8.745, 5.606, 19.167], [5.089, 3.042, 21.867], [6.839, 1.634, 21.383], [6.876, 2.686, 17.831], [8.747, 0.302, 13.086], [7.45, 5.5, 15.806], [7.537, 8.178, 14.634], [8.434, 10.685, 19.433], [8.727, 6.754, 15.187], [10.082, 10.619, 17.596], [6.658, 10.649, 17.392], [6.787, 5.238, 17.553], [10.257, 2.893, 17.787], [6.426, 1.644, 16.333], [3.661, 10.7, 17.382], [1.079, 7.237, 14.362], [1.415, 6.603, 12.734], [10.318, 3.182, 15.734], [0.027, 6.73, 15.772], [7.511, 3.237, 13.756], [3.862, 0.616, 14.401], [5.908, 5.964, 13.706], [6.222, 6.944, 15.218]]}, "run_times": ["melt and quench of 2 cells with the learned potential PET-MAD, 64 runs (164 atoms): 2,658 to 6,344 s each on 4 vCPUs (AMD EPYC, Intel Xeon).", "r²SCAN relaxation, 128 runs (164 atoms): 89 to 1,094 s each on 16 vCPUs (AMD EPYC, Intel Xeon).", "HSE06 single point, 4 runs (164 atoms): 358 to 728 s each on 16 vCPUs (AMD EPYC, Intel Xeon)."]}